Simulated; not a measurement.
{"formula": "Zr4AgSi4", "space_group": "C2/m", "property": "relaxed structure and formation energy", "method": {"name": "r²SCAN", "program": "dft", "known_error": "On alloys and other crystals with few anions or none in our tests, it missed measured formation enthalpies by 0.05 eV per atom and volumes by 1.5% on average. Its competing phases and elements may have used any of our builds. Put on one zero, their energies agreed within 0.13 meV per atom in nine of ten, but about one magnetic run in fifty ended in another state."}, "notes": ["A learned potential took the relaxation's first steps, and DFT finished it. No distortion of lower symmetry was looked for, except any that an order of spins or orbitals brings, so the crystal may be unstable against one.", "The hull is built from a list of measured and predicted phases of these elements, in the same method. Most of those were relaxed by a learned potential and then loosely by DFT, which in a few left the potential's cell as it was.", "In our tests the cohesive energies of 22 transition metals missed by 0.4 eV per atom on average, and a compound carries its elements' errors in proportion.", "The states at the Fermi level are averaged over about 0.1 eV.", "A label such as Zr1 counts that element's sites, in the structure's order.", "The formation energy is relative to ω-Zr (lower in r²SCAN than its usual form), fcc Ag and diamond Si.", "Our list of phases has no other structure of this formula, so none was compared."], "values": {"formation_energy_eV_per_atom": -0.811, "energy_above_hull_meV_per_atom": 60, "cohesive_energy_eV_per_atom": 5.73, "band_gap_eV": 0.0, "states_at_fermi_level_per_eV_per_atom": 0.37, "unenhanced_sommerfeld_coefficient_mJ_per_K2_per_mol_of_atoms": 0.87, "density_g_per_cm3": 6.12, "volume_Å3_per_atom": 17.65, "magnetic_order": "none", "dimensions_of_bonding": 3, "is_polar": false, "nearest_neighbours_Å": {"Si–Si": 2.39, "Ag–Si": 2.52, "Zr–Si": 2.73}, "neighbours": {"Zr1": "7 Si at 2.73 to 2.94 Å, 1 Ag at 3.19 Å and 6 Zr (1 at 3.34, 3 at 3.43 and 2 at 3.46 Å)", "Zr2": "6 Si at 2.76 to 2.93 Å, 3 Ag (2 at 3.10 and 1 at 3.23 Å) and 5 Zr (1 at 3.34, 2 at 3.43 and 2 at 3.45 Å)", "Ag": "4 Si at 2.52 Å and 8 Zr (4 at 3.10, 2 at 3.19 and 2 at 3.23 Å)", "Si1": "2 Si at 2.39 and 2.45 Å (102° apart) and 7 Zr at 2.73 to 2.94 Å", "Si2": "1 Si at 2.39 Å, 2 Ag at 2.52 Å and 6 Zr (4 at 2.79, 1 at 2.89 and 1 at 2.93 Å)"}, "shortest_distances_of_other_pairs_Å": {"Ag–Ag": 3.87}, "lowest_mixture_of_other_formulas": [{"formula": "ZrSi", "space_group": "Cmcm", "share_of_atoms": 0.889, "formation_energy_eV_per_atom": -0.98, "structure_is_from": "the Materials Project"}, {"formula": "Ag", "share_of_atoms": 0.111}], "energy_above_that_mixture_meV_per_atom": 60}, "structure": {"cell": {"a": 9.887, "b": 3.866, "c": 8.883, "beta": 110.61}, "sites": [["Zr", "4i", 0.1064, 0, 0.3835], ["Zr", "4i", 0.2457, 0, 0.8377], ["Ag", "2a", 0, 0, 0], ["Si", "4i", 0.384, 0, 0.3884], ["Si", "4i", 0.4576, 0, 0.1597]], "relaxed_in": "r²SCAN", "before_relaxation": {"source": "a calculated one from the Open Quantum Materials Database", "space_group": "C2/m", "cell": {"a": 9.898, "b": 3.874, "c": 8.897, "beta": 110.66}, "sites": [["Zr", "4i", 0.1063, 0, 0.3838], ["Zr", "4i", 0.246, 0, 0.8375], ["Ag", "2a", 0, 0, 0], ["Si", "4i", 0.3831, 0, 0.3888], ["Si", "4i", 0.4575, 0, 0.1605]]}}, "notes_on_the_results": {"notes": ["No lower state came from starting with parallel spins."]}, "run_times": {"relaxation_and_ground_state": ["The learned potential PET-MAD, first guess at the structure, which DFT may not use (9 atoms): 11 s on 4 vCPUs (AMD EPYC).", "r²SCAN single point, 2 runs (9 atoms): 9 s (240 k-points, light settings) and 10 s (72 k-points, spin-polarised) on 4 vCPUs (AMD EPYC).", "r²SCAN single point, 3 runs (9 atoms): from 6 s (240 k-points, spin-polarised, light settings) to 10 s (675 k-points) on 16 vCPUs (AMD EPYC), summing to 23 s.", "r²SCAN relaxation (9 atoms, 240 k-points, 6 steps): 10 s on 16 vCPUs (AMD EPYC).", "r²SCAN single point with band energies (9 atoms, 288 k-points, bands at 420 k-points): 10 s on 16 vCPUs (AMD EPYC).", "Together these used 13 vCPU-minutes."]}}